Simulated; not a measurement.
{"formula": "MnRu3", "space_group": "Pmmn", "property": "magnetic ground state among collinear orders", "method": {"name": "r²SCAN", "program": "dft", "known_error": "On metals of V to Ni other than oxides and halides in our tests, it told rightly whether a magnet has a net moment or is an antiferromagnet in 82 of 96, made strong magnets' net moments 14% too large on average, and gave moments to 13 of 22 that have no magnetic order. Its competing phases and elements may have used any of our builds. Put on one zero, their energies agreed within 0.13 meV per atom in nine of ten, but about one magnetic run in fifty ended in another state."}, "notes": ["The moments are spins alone, and a site's is that within a sphere whose radius is about 0.4 of its atom's shortest bond.", "A label such as Ru1 counts that element's sites, in the structure's order.", "Plain r²SCAN's moments in the antiferromagnetic metals that we tested were about right where the measured ones are large, but 1 to 2 μB too high where those are about 2 μB or less. Plain r²SCAN also gives moments, small or large, to many metals that have no magnetic order."], "caution": "Some of these results are doubtful; see the notes after them.", "values": {"magnetic_order": "antiferromagnetic", "kind_of_order_is_decided_in_this_method": true, "net_moment_μB_per_formula_unit": 0.0, "site_moments_μB": {"Mn": [3.21, -3.21], "Ru1": [0.72, -0.72], "Ru2": [0.29, -0.29]}, "list_of_orders": [{"order": "the ground state's order (spins opposed in none of the Mn–Mn pairs at 3.76 Å, none at 4.28 Å and all at 4.67 Å)", "energy_meV_per_magnetic_atom": -51}, {"order": "parallel spins on Mn with Ru1 and Ru2 opposed", "energy_meV_per_magnetic_atom": 0}, {"order": "spins opposed in half of the Mn–Mn pairs at 3.76 Å, all at 4.28 Å and 2/3 at 4.67 Å", "energy_meV_per_magnetic_atom": 86}, {"order": "spins opposed in all of the Mn–Mn pairs at 3.76 Å, none at 4.28 Å and 2/3 at 4.67 Å", "energy_meV_per_magnetic_atom": 88}]}, "structure": {"origin_choice": 2, "cell": {"a": 4.287, "b": 5.358, "c": 4.67}, "sites": [["Mn", "2a", 0.25, 0.25, 0.1654], ["Ru", "2b", 0.25, 0.75, 0.1627], ["Ru", "4e", 0.25, 0.5009, 0.663]], "relaxed_in": "r²SCAN", "starting_structure": "a calculated one from the Alexandria database"}, "ground_state": {"method": "r²SCAN", "program": "dft", "energy_above_hull_meV_per_atom": 49}, "notes_on_the_results": {"notes": ["By their coarse meshes of k-points, the list's energies can be several meV off.", "Another structure of this formula, one from the Materials Project in space group P6_3/mmc, lies 14 meV per atom below the crystal.", "Spins are parallel out to 4.29 Å, and opposed in all of the Mn–Mn pairs at 4.64 Å and in all at 4.67 Å. The spins form (001) layers 1.6 to 3.1 Å apart, two up and two down.", "This is the lowest state found from 11 collinear starts. The list's distances and energies, per Mn, are from rougher runs with fewer k-points, on the structure relaxed from parallel spins. With the two compared states relaxed and with the full k-points, this state lies 68 meV per Mn below the state whose large Mn spins are parallel. The list leaves out further states, from +88 up.", "The ground state leaves out spin–orbit coupling, which is strong on Ru, and can change or remove the moments, and with them the order and any gap."]}}